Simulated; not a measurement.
{"series": "Loss of X from ZnMeX as a radical, in the gas", "what_changes": "the ligand X", "about": "These values are gathered from the members' own records, and the series may have further members that aren't given here. A pair of members is compared in the methods that have both. The methods disagree on it if two put it in opposite orders, each by more than any stated margin, and it's otherwise too close to tell if one is within that margin. Signs are counted likewise. A percentage is null where the mean size is within the margin. Agreement between methods doesn't show that they're right.", "quantities": [{"quantity": "the reaction's enthalpy at 298 K, in kJ/mol", "methods_and_checks": ["Single points, in Gaussian bases, on PBE0-D3(BJ) structures, with shared vibrational and spin–orbit terms. CCSD(T) is in a triple-zeta basis, with MP2's correction to quadruple zeta. A member may never have been made. The check that follows covers only the members that are marked as within it. On 36 measured main-group bond enthalpies (nearly all to H, halogens or alkyls, and none of them to Ga or In), ωB97M-V is off by a mean of 10 kJ/mol (3.1%), and passes the marks that were set beforehand."], "members": [{"member": "ZnCpMe (X = Cp)", "note": "ωB97M-V's reaction energy is 31 kJ/mol below CCSD(T)'s 349 (both electronic), so the main value is unsure.", "ωB97M-V": 303.6, "PBE0-D3(BJ)": 291.4, "r²SCAN-D4": 286.5, "ωB97M(2)": 318.5, "CCSD(T)": 334.5}, {"member": "Zn(allyl)Me (X = allyl, allyl)", "note": "The DFT code warned of allyl in CCSD(T) (reference not lowest), so that method's value is less sure.", "ωB97M-V": 239.3, "PBE0-D3(BJ)": 225.5, "r²SCAN-D4": 214.3, "ωB97M(2)": 247.4, "CCSD(T)": 254.7}, {"member": "ZnHMe (X = H)", "note": "It's within the check.", "ωB97M-V": 335.1, "PBE0-D3(BJ)": 317.2, "r²SCAN-D4": 325.2, "ωB97M(2)": 335.3, "CCSD(T)": 341.0}, {"member": "ZnMe2 (X = Me)", "note": "Bonds like this one missed the check: ωB97M-V puts the first bonds of ZnEt2, CdMe2 and HgMe2 15 to 26% over their measured values, and CCSD(T) is high too.", "ωB97M-V": 311.4, "PBE0-D3(BJ)": 298.2, "r²SCAN-D4": 288.7, "ωB97M(2)": 316.0, "CCSD(T)": 319.9}, {"member": "ZnMeEt (X = Et)", "note": "Bonds like this one missed the check: ωB97M-V puts the first bonds of ZnEt2, CdMe2 and HgMe2 15 to 26% over their measured values, and CCSD(T) is high too.", "ωB97M-V": 281.5, "PBE0-D3(BJ)": 267.2, "r²SCAN-D4": 257.9, "ωB97M(2)": 288.8, "CCSD(T)": 296.3}, {"member": "ZnMe(nPr) (X = nPr, propyl)", "note": "Bonds like this one missed the check: ωB97M-V puts the first bonds of ZnEt2, CdMe2 and HgMe2 15 to 26% over their measured values, and CCSD(T) is high too.", "ωB97M-V": 285.8, "PBE0-D3(BJ)": 271.5, "r²SCAN-D4": 262.8, "ωB97M(2)": 293.6, "CCSD(T)": 301.9}, {"member": "ZnMe(iPr) (X = iPr, isopropyl)", "note": "Bonds like this one missed the check: ωB97M-V puts the first bonds of ZnEt2, CdMe2 and HgMe2 15 to 26% over their measured values, and CCSD(T) is high too.", "ωB97M-V": 259.9, "PBE0-D3(BJ)": 244.2, "r²SCAN-D4": 235.6, "ωB97M(2)": 269.7, "CCSD(T)": 279.7}, {"member": "ZnMe(nBu) (X = nBu, butyl)", "note": "Bonds like this one missed the check: ωB97M-V puts the first bonds of ZnEt2, CdMe2 and HgMe2 15 to 26% over their measured values, and CCSD(T) is high too.", "ωB97M-V": 286.3, "PBE0-D3(BJ)": 272.0, "r²SCAN-D4": 263.3, "ωB97M(2)": 294.3, "CCSD(T)": 302.8}, {"member": "ZnMe(iBu) (X = iBu, isobutyl)", "note": "Bonds like this one missed the check: ωB97M-V puts the first bonds of ZnEt2, CdMe2 and HgMe2 15 to 26% over their measured values, and CCSD(T) is high too.", "ωB97M-V": 291.9, "PBE0-D3(BJ)": 277.2, "r²SCAN-D4": 269.1, "ωB97M(2)": 300.1, "CCSD(T)": 309.0}, {"member": "ZnMe(tBu) (X = tBu, tert-butyl)", "note": "Bonds like this one missed the check: ωB97M-V puts the first bonds of ZnEt2, CdMe2 and HgMe2 15 to 26% over their measured values, and CCSD(T) is high too.", "ωB97M-V": 248.1, "PBE0-D3(BJ)": 229.8, "r²SCAN-D4": 222.5, "ωB97M(2)": 259.9, "CCSD(T)": 271.4}, {"member": "ZnMe(CH2tBu) (X = CH2tBu, neopentyl)", "note": "Bonds like this one missed the check: ωB97M-V puts the first bonds of ZnEt2, CdMe2 and HgMe2 15 to 26% over their measured values, and CCSD(T) is high too.", "ωB97M-V": 295.2, "PBE0-D3(BJ)": 279.7, "r²SCAN-D4": 272.0, "ωB97M(2)": 303.3, "CCSD(T)": 312.3}, {"member": "ZnMe(CH2SiMe3) (X = CH2SiMe3, trimethylsilylmethyl)", "note": "Bonds like this one missed the check: ωB97M-V puts the first bonds of ZnEt2, CdMe2 and HgMe2 15 to 26% over their measured values, and CCSD(T) is high too.", "ωB97M-V": 312.5, "PBE0-D3(BJ)": 299.8, "r²SCAN-D4": 291.1, "ωB97M(2)": 320.4, "CCSD(T)": 327.6}, {"member": "ZnMe(CH2Ph) (X = CH2Ph, benzyl)", "note": "Bonds like this one missed the check: ωB97M-V puts the first bonds of ZnEt2, CdMe2 and HgMe2 15 to 26% over their measured values, and CCSD(T) is high too.", "ωB97M-V": 253.7, "PBE0-D3(BJ)": 240.6, "r²SCAN-D4": 230.5, "ωB97M(2)": 262.7, "CCSD(T)": 269.8}, {"member": "ZnMe(CF3) (X = CF3, trifluoromethyl)", "note": "Bonds like this one missed the check: ωB97M-V puts the first bonds of ZnEt2, CdMe2 and HgMe2 15 to 26% over their measured values, and CCSD(T) is high too.", "ωB97M-V": 317.5, "PBE0-D3(BJ)": 291.6, "r²SCAN-D4": 288.9, "ωB97M(2)": 317.0, "CCSD(T)": 322.5}, {"member": "ZnMe(vinyl) (X = vinyl, vinyl)", "ωB97M-V": 339.7, "PBE0-D3(BJ)": 324.8, "r²SCAN-D4": 315.8, "ωB97M(2)": 346.6, "CCSD(T)": 351.2}, {"member": "ZnMePh (X = Ph)", "ωB97M-V": 347.4, "PBE0-D3(BJ)": 330.9, "r²SCAN-D4": 320.6, "ωB97M(2)": 355.7, "CCSD(T)": 361.6}, {"member": "ZnMe(SiH3) (X = SiH3, silyl)", "note": "It's within the check.", "ωB97M-V": 294.0, "PBE0-D3(BJ)": 280.0, "r²SCAN-D4": 273.7, "ωB97M(2)": 293.3, "CCSD(T)": 296.2}, {"member": "ZnMe(SiMe3) (X = SiMe3, trimethylsilyl)", "note": "It's within the check.", "ωB97M-V": 285.9, "PBE0-D3(BJ)": 267.6, "r²SCAN-D4": 262.1, "ωB97M(2)": 286.4, "CCSD(T)": 291.8}, {"member": "ZnMe(SiCl3) (X = SiCl3, trichlorosilyl)", "note": "It's within the check.", "ωB97M-V": 303.6, "PBE0-D3(BJ)": 287.1, "r²SCAN-D4": 277.8, "ωB97M(2)": 304.7, "CCSD(T)": 308.5}, {"member": "ZnMe(GeH3) (X = GeH3, germyl)", "note": "It's within the check.", "ωB97M-V": 279.8, "PBE0-D3(BJ)": 275.0, "r²SCAN-D4": 270.5, "ωB97M(2)": 288.5, "CCSD(T)": 293.6}, {"member": "ZnMeF (X = F)", "note": "It's within the check.", "ωB97M-V": 537.2, "PBE0-D3(BJ)": 521.1, "r²SCAN-D4": 534.4, "ωB97M(2)": 538.7, "CCSD(T)": 545.6}, {"member": "ZnMeCl (X = Cl)", "note": "It's within the check.", "ωB97M-V": 458.8, "PBE0-D3(BJ)": 450.3, "r²SCAN-D4": 455.0, "ωB97M(2)": 457.7, "CCSD(T)": 460.3}, {"member": "ZnMeBr (X = Br)", "note": "It's within the check.", "ωB97M-V": 394.5, "PBE0-D3(BJ)": 395.8, "r²SCAN-D4": 400.1, "ωB97M(2)": 405.9, "CCSD(T)": 409.6}, {"member": "ZnMeI (X = I)", "note": "It's within the check.", "ωB97M-V": 327.3, "PBE0-D3(BJ)": 331.8, "r²SCAN-D4": 331.3, "ωB97M(2)": 341.4, "CCSD(T)": 343.2}, {"member": "ZnMe(NCO) (X = NCO, isocyanato)", "ωB97M-V": 445.1, "PBE0-D3(BJ)": 438.0, "r²SCAN-D4": 433.0, "ωB97M(2)": 454.3, "CCSD(T)": 460.1}, {"member": "ZnMe(NHMe) (X = NHMe, methylamido)", "ωB97M-V": 315.6, "PBE0-D3(BJ)": 300.2, "r²SCAN-D4": 295.4, "ωB97M(2)": 325.2, "CCSD(T)": 332.0}, {"member": "ZnMe(NHEt) (X = NHEt, ethylamido)", "ωB97M-V": 319.9, "PBE0-D3(BJ)": 304.5, "r²SCAN-D4": 301.1, "ωB97M(2)": 330.4, "CCSD(T)": 338.6}, {"member": "ZnMe(NHiPr) (X = NHiPr, isopropylamido)", "ωB97M-V": 326.3, "PBE0-D3(BJ)": 310.8, "r²SCAN-D4": 307.8, "ωB97M(2)": 337.1, "CCSD(T)": 345.5}, {"member": "ZnMe(NHtBu) (X = NHtBu, tert-butylamido)", "ωB97M-V": 327.9, "PBE0-D3(BJ)": 311.8, "r²SCAN-D4": 308.8, "ωB97M(2)": 338.9, "CCSD(T)": 347.6}, {"member": "ZnMe(NMe2) (X = NMe2, dimethylamido)", "ωB97M-V": 288.1, "PBE0-D3(BJ)": 273.2, "r²SCAN-D4": 268.3, "ωB97M(2)": 300.2, "CCSD(T)": 308.8}, {"member": "ZnMe(NEtMe) (X = NEtMe, ethylmethylamido)", "ωB97M-V": 292.4, "PBE0-D3(BJ)": 277.6, "r²SCAN-D4": 273.9, "ωB97M(2)": 305.0, "CCSD(T)": 315.2}, {"member": "ZnMe(NEt2) (X = NEt2, diethylamido)", "ωB97M-V": 296.9, "PBE0-D3(BJ)": 282.1, "r²SCAN-D4": 279.5, "ωB97M(2)": 309.8, "CCSD(T)": 321.4}, {"member": "ZnMe(NiPr2) (X = NiPr2, diisopropylamido)", "note": "ωB97M-V's reaction energy is 25 kJ/mol below CCSD(T)'s 335 (both electronic), so the main value is unsure.", "ωB97M-V": 301.0, "PBE0-D3(BJ)": 285.6, "r²SCAN-D4": 282.0, "ωB97M(2)": 313.9, "CCSD(T)": 326.0}, {"member": "ZnMe(NC4H8) (X = NC4H8, pyrrolidino)", "ωB97M-V": 282.3, "PBE0-D3(BJ)": 266.5, "r²SCAN-D4": 260.9, "ωB97M(2)": 295.7, "CCSD(T)": 305.2}, {"member": "ZnMe(NSi2H6) (X = NSi2H6, disilylamido)", "ωB97M-V": 396.2, "PBE0-D3(BJ)": 381.5, "r²SCAN-D4": 375.7, "ωB97M(2)": 409.4, "CCSD(T)": 418.8}, {"member": "ZnMe(hmds) (X = hmds, bis(trimethylsilyl)amido)", "note": "ωB97M-V's reaction energy is 26 kJ/mol below CCSD(T)'s 430 (both electronic), so the main value is unsure.", "ωB97M-V": 394.9, "PBE0-D3(BJ)": 378.9, "r²SCAN-D4": 374.6, "ωB97M(2)": 408.2, "CCSD(T)": 421.0}, {"member": "ZnMe(OH) (X = OH, hydroxo)", "ωB97M-V": 426.2, "PBE0-D3(BJ)": 411.1, "r²SCAN-D4": 417.0, "ωB97M(2)": 434.0, "CCSD(T)": 438.9}, {"member": "ZnMe(OMe) (X = OMe, methoxo)", "ωB97M-V": 355.8, "PBE0-D3(BJ)": 338.6, "r²SCAN-D4": 340.4, "ωB97M(2)": 367.3, "CCSD(T)": 378.1}, {"member": "ZnMe(OEt) (X = OEt, ethoxo)", "note": "ωB97M-V's reaction energy is 25 kJ/mol below CCSD(T)'s 400 (both electronic), so the main value is unsure.", "ωB97M-V": 358.9, "PBE0-D3(BJ)": 341.5, "r²SCAN-D4": 344.4, "ωB97M(2)": 371.4, "CCSD(T)": 384.0}, {"member": "ZnMe(OiPr) (X = OiPr, isopropoxo)", "ωB97M-V": 369.2, "PBE0-D3(BJ)": 352.1, "r²SCAN-D4": 354.5, "ωB97M(2)": 381.3, "CCSD(T)": 393.5}, {"member": "ZnMe(OtBu) (X = OtBu, tert-butoxo)", "note": "ωB97M-V's reaction energy is 26 kJ/mol below CCSD(T)'s 407 (both electronic), so the main value is unsure.", "ωB97M-V": 370.8, "PBE0-D3(BJ)": 353.0, "r²SCAN-D4": 355.7, "ωB97M(2)": 383.5, "CCSD(T)": 396.5}, {"member": "ZnMe(OCH2CF3) (X = OCH2CF3, 2,2,2-trifluoroethoxo)", "ωB97M-V": 387.1, "PBE0-D3(BJ)": 367.6, "r²SCAN-D4": 370.6, "ωB97M(2)": 397.5, "CCSD(T)": 410.1}, {"member": "ZnMe(OPh) (X = OPh, phenoxo)", "ωB97M-V": 310.1, "PBE0-D3(BJ)": 297.6, "r²SCAN-D4": 296.3, "ωB97M(2)": 320.0, "CCSD(T)": 327.2}, {"member": "ZnMe(OSiH3) (X = OSiH3, siloxo)", "ωB97M-V": 451.0, "PBE0-D3(BJ)": 433.7, "r²SCAN-D4": 434.7, "ωB97M(2)": 462.7, "CCSD(T)": 474.0}, {"member": "ZnMe(OSiMe3) (X = OSiMe3, trimethylsiloxo)", "note": "ωB97M-V's reaction energy is 26 kJ/mol below CCSD(T)'s 481 (both electronic), so the main value is unsure.", "ωB97M-V": 445.3, "PBE0-D3(BJ)": 427.2, "r²SCAN-D4": 428.0, "ωB97M(2)": 457.9, "CCSD(T)": 470.9}, {"member": "ZnMe(SH) (X = SH, sulfanyl)", "ωB97M-V": 363.3, "PBE0-D3(BJ)": 355.8, "r²SCAN-D4": 356.0, "ωB97M(2)": 365.7, "CCSD(T)": 368.5}, {"member": "ZnMe(SMe) (X = SMe, methanethiolato)", "ωB97M-V": 327.6, "PBE0-D3(BJ)": 319.1, "r²SCAN-D4": 318.9, "ωB97M(2)": 332.1, "CCSD(T)": 337.0}, {"member": "ZnMe(StBu) (X = StBu, tert-butanethiolato)", "ωB97M-V": 338.2, "PBE0-D3(BJ)": 328.9, "r²SCAN-D4": 329.4, "ωB97M(2)": 343.9, "CCSD(T)": 350.1}, {"member": "ZnMe(O2CH) (X = O2CH, formato)", "note": "CCSD(T) is unsure for O2CH, whose T1 diagnostic is 0.050. The DFT code warned of O2CH in CCSD(T) (other roots, reference not lowest), so that method's value is less sure.", "ωB97M-V": 452.0, "PBE0-D3(BJ)": 421.7, "r²SCAN-D4": 407.6, "ωB97M(2)": 454.7, "CCSD(T)": 471.0}, {"member": "ZnMe(OAc) (X = OAc, acetato)", "note": "The DFT code warned of OAc in CCSD(T) (other roots, reference not lowest), so that method's value is less sure.", "ωB97M-V": 448.1, "PBE0-D3(BJ)": 418.4, "r²SCAN-D4": 406.9, "ωB97M(2)": 448.8, "CCSD(T)": 463.4}, {"member": "ZnMe(acac) (X = acac, acetylacetonato)", "ωB97M-V": 407.5, "PBE0-D3(BJ)": 396.5, "r²SCAN-D4": 400.1, "ωB97M(2)": 416.0, "CCSD(T)": 423.6}, {"member": "ZnMe(hfac) (X = hfac, hexafluoroacetylacetonato)", "ωB97M-V": 432.3, "PBE0-D3(BJ)": 423.4, "r²SCAN-D4": 426.8, "ωB97M(2)": 440.1, "CCSD(T)": 448.9}, {"member": "ZnMe(Me-amd) (X = Me-amd, N,N'-dimethylacetamidinato)", "note": "The DFT code warned of Me-amd in CCSD(T) (reference not lowest), so that method's value is less sure.", "ωB97M-V": 354.2, "PBE0-D3(BJ)": 339.6, "r²SCAN-D4": 334.5, "ωB97M(2)": 367.0, "CCSD(T)": 378.7}, {"member": "ZnMe(dmae) (X = dmae, 2-dimethylaminoethoxo)", "note": "ωB97M-V's reaction energy is 37 kJ/mol below CCSD(T)'s 457 (both electronic), so the main value is unsure.", "ωB97M-V": 407.5, "PBE0-D3(BJ)": 379.1, "r²SCAN-D4": 370.5, "ωB97M(2)": 421.9, "CCSD(T)": 444.0}, {"member": "ZnMe(dmp) (X = dmp, 3-dimethylaminopropyl)", "ωB97M-V": 325.6, "PBE0-D3(BJ)": 309.2, "r²SCAN-D4": 303.2, "ωB97M(2)": 337.2, "CCSD(T)": 350.6}], "agreement": {"margin": 4.0, "all methods": {"on_each_member's_sign": {"agree": 55, "disagree": 0}, "on_each_pair's_order": {"agree": 1337, "disagree": 56, "too_close_to_tell": 92}}, "PBE0-D3(BJ) against ωB97M-V": {"on_each_member's_sign": {"agree": 55, "disagree": 0}, "on_each_pair's_order": {"agree": 1396, "disagree": 11, "too_close_to_tell": 78}, "mean_difference": -14.8, "mean_absolute_difference_as_percent_of_the_mean_size": 4.4, "mean_absolute_difference_in_changes_between_members_as_percent_of_their_mean_size": 8.3}, "r²SCAN-D4 against ωB97M-V": {"on_each_member's_sign": {"agree": 55, "disagree": 0}, "on_each_pair's_order": {"agree": 1385, "disagree": 19, "too_close_to_tell": 81}, "mean_difference": -18.2, "mean_absolute_difference_as_percent_of_the_mean_size": 5.4, "mean_absolute_difference_in_changes_between_members_as_percent_of_their_mean_size": 13.9}, "ωB97M(2) against ωB97M-V": {"on_each_member's_sign": {"agree": 55, "disagree": 0}, "on_each_pair's_order": {"agree": 1394, "disagree": 5, "too_close_to_tell": 86}, "mean_difference": 8.54, "mean_absolute_difference_as_percent_of_the_mean_size": 2.5, "mean_absolute_difference_in_changes_between_members_as_percent_of_their_mean_size": 6.9}, "CCSD(T) against ωB97M-V": {"on_each_member's_sign": {"agree": 55, "disagree": 0}, "on_each_pair's_order": {"agree": 1373, "disagree": 24, "too_close_to_tell": 88}, "mean_difference": 17.2, "mean_absolute_difference_as_percent_of_the_mean_size": 5.0, "mean_absolute_difference_in_changes_between_members_as_percent_of_their_mean_size": 11.5}}}, {"quantity": "the length of the bond that breaks, in Å", "methods_and_checks": ["Relaxed in PBE0-D3(BJ), in the DFT code. On 33 measured gas-phase bond lengths, PBE0-D3(BJ) is off by a mean of 0.009 Å (0.5%), and passes the marks that were set beforehand."], "members": [{"member": "ZnHMe (X = H)", "PBE0-D3(BJ)": 1.526}, {"member": "ZnMe2 (X = Me)", "PBE0-D3(BJ)": 1.926}, {"member": "ZnMeEt (X = Et)", "PBE0-D3(BJ)": 1.939}, {"member": "ZnMe(nPr) (X = nPr, propyl)", "PBE0-D3(BJ)": 1.942}, {"member": "ZnMe(iPr) (X = iPr, isopropyl)", "PBE0-D3(BJ)": 1.952}, {"member": "ZnMe(nBu) (X = nBu, butyl)", "PBE0-D3(BJ)": 1.942}, {"member": "ZnMe(iBu) (X = iBu, isobutyl)", "PBE0-D3(BJ)": 1.944}, {"member": "ZnMe(tBu) (X = tBu, tert-butyl)", "PBE0-D3(BJ)": 1.963}, {"member": "ZnMe(CH2tBu) (X = CH2tBu, neopentyl)", "PBE0-D3(BJ)": 1.941}, {"member": "ZnMe(CH2SiMe3) (X = CH2SiMe3, trimethylsilylmethyl)", "PBE0-D3(BJ)": 1.927}, {"member": "ZnMe(CH2Ph) (X = CH2Ph, benzyl)", "PBE0-D3(BJ)": 1.948}, {"member": "ZnMe(CF3) (X = CF3, trifluoromethyl)", "PBE0-D3(BJ)": 1.982}, {"member": "ZnMe(vinyl) (X = vinyl, vinyl)", "PBE0-D3(BJ)": 1.915}, {"member": "ZnMePh (X = Ph)", "PBE0-D3(BJ)": 1.921}, {"member": "ZnMe(SiH3) (X = SiH3, silyl)", "PBE0-D3(BJ)": 2.356}, {"member": "ZnMe(SiMe3) (X = SiMe3, trimethylsilyl)", "PBE0-D3(BJ)": 2.372}, {"member": "ZnMe(SiCl3) (X = SiCl3, trichlorosilyl)", "PBE0-D3(BJ)": 2.352}, {"member": "ZnMe(GeH3) (X = GeH3, germyl)", "PBE0-D3(BJ)": 2.377}, {"member": "ZnMeF (X = F)", "PBE0-D3(BJ)": 1.741}, {"member": "ZnMeCl (X = Cl)", "PBE0-D3(BJ)": 2.09}, {"member": "ZnMeBr (X = Br)", "PBE0-D3(BJ)": 2.225}, {"member": "ZnMeI (X = I)", "PBE0-D3(BJ)": 2.415}, {"member": "ZnMe(NCO) (X = NCO, isocyanato)", "PBE0-D3(BJ)": 1.793}, {"member": "ZnMe(NHMe) (X = NHMe, methylamido)", "PBE0-D3(BJ)": 1.801}, {"member": "ZnMe(NHEt) (X = NHEt, ethylamido)", "PBE0-D3(BJ)": 1.805}, {"member": "ZnMe(NHiPr) (X = NHiPr, isopropylamido)", "PBE0-D3(BJ)": 1.806}, {"member": "ZnMe(NHtBu) (X = NHtBu, tert-butylamido)", "PBE0-D3(BJ)": 1.804}, {"member": "ZnMe(NMe2) (X = NMe2, dimethylamido)", "PBE0-D3(BJ)": 1.806}, {"member": "ZnMe(NEtMe) (X = NEtMe, ethylmethylamido)", "PBE0-D3(BJ)": 1.811}, {"member": "ZnMe(NEt2) (X = NEt2, diethylamido)", "PBE0-D3(BJ)": 1.816}, {"member": "ZnMe(NiPr2) (X = NiPr2, diisopropylamido)", "PBE0-D3(BJ)": 1.819}, {"member": "ZnMe(NC4H8) (X = NC4H8, pyrrolidino)", "PBE0-D3(BJ)": 1.803}, {"member": "ZnMe(NSi2H6) (X = NSi2H6, disilylamido)", "PBE0-D3(BJ)": 1.832}, {"member": "ZnMe(hmds) (X = hmds, bis(trimethylsilyl)amido)", "PBE0-D3(BJ)": 1.828}, {"member": "ZnMe(OH) (X = OH, hydroxo)", "PBE0-D3(BJ)": 1.769}, {"member": "ZnMe(OMe) (X = OMe, methoxo)", "PBE0-D3(BJ)": 1.765}, {"member": "ZnMe(OEt) (X = OEt, ethoxo)", "PBE0-D3(BJ)": 1.768}, {"member": "ZnMe(OiPr) (X = OiPr, isopropoxo)", "PBE0-D3(BJ)": 1.77}, {"member": "ZnMe(OtBu) (X = OtBu, tert-butoxo)", "PBE0-D3(BJ)": 1.769}, {"member": "ZnMe(OCH2CF3) (X = OCH2CF3, 2,2,2-trifluoroethoxo)", "PBE0-D3(BJ)": 1.786}, {"member": "ZnMe(OPh) (X = OPh, phenoxo)", "PBE0-D3(BJ)": 1.783}, {"member": "ZnMe(OSiH3) (X = OSiH3, siloxo)", "PBE0-D3(BJ)": 1.759}, {"member": "ZnMe(OSiMe3) (X = OSiMe3, trimethylsiloxo)", "PBE0-D3(BJ)": 1.755}, {"member": "ZnMe(SH) (X = SH, sulfanyl)", "PBE0-D3(BJ)": 2.159}, {"member": "ZnMe(SMe) (X = SMe, methanethiolato)", "PBE0-D3(BJ)": 2.155}, {"member": "ZnMe(StBu) (X = StBu, tert-butanethiolato)", "PBE0-D3(BJ)": 2.156}]}]}